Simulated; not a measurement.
{"formula": "Cs8CmO6", "space_group": "P-1", "property": "effective masses", "method": {"name": "r²SCAN+rVV10 without spin–orbit coupling or phonons, as the bare bands' conductivity masses, averaged over each edge's carriers at 300 K", "program": "The DFT code and BoltzTraP2 26.3.1"}, "notes": ["A carrier's mass is the harmonic mean over directions.", "The distance to the next band is the least at one k-point, among the states within 0.1 eV of the edge.", "A density-of-states mass is that of one band with both spins which would hold as many carriers.", "The moments are held in their order, which a real crystal may have lost at 300 K. Another order, even of nearly the same energy, can halve or double a heavy mass.", "Values are capped at 50 mₑ. A heavier mass is only rough, and the interpolation's noise can make it far too light.", "In reality an actinide's 5f bands are much changed by spin–orbit coupling and by correlation, which are left out, so the figures for any edge that is made of them are only a rough guide.", "Coordinates of k are in the reciprocal axes of the conventional cell.", "The remaining notes are on the crystal's structure and ground state.", "Nearly all the compounds of Cm from which the hull is built are copies of like elements' compounds, so a missing competing phase is likelier than usual.", "A partly filled 5f shell has several states in r²SCAN, and a calculation can end in one that is up to 0.1 eV per atom above the lowest, with another gap and another ranking of the magnetic orders. An order of the 5f electrons can distort a crystal far more here than it really does: in our tests it strained a cubic one by 3.5%.", "The ground state's moments on curium are the spins alone, without the orbital moments that spin–orbit coupling brings. The real moments on curium, and their order, may be quite different, or they may vanish.", "r²SCAN puts the filled 5f levels of curium too high and the empty ones too low, so the real gap may be much wider than r²SCAN's, as it was by 1.5 to 2 eV in our tests of three dioxides.", "r²SCAN+rVV10 can choose the wrong magnetic order, or give one to a crystal that really has none."], "caution": "Some of these results are doubtful; see the notes after them.", "values": {"electron_mass_mₑ": 8.0, "electron_masses_by_direction_mₑ": {"at 21° from [1−1−1]": 4.4, "at 15° from [101]": 13, "at 8° from the normal to the ac plane": 14}, "electron_mass_within_layers_mₑ": 7.2, "electron_density_of_states_mass_mₑ": 4.2, "effective_density_of_conduction_states_at_300_K_per_cm3": 2.2e+20, "conduction_bottom_at": "near k = (−0.22, 0.1, 0.13)", "distance_to_the_next_conduction_band_of_its_spin_eV": 0.35, "distance_to_the_conduction_bottom_of_the_other_spin_eV": 0.45, "hole_mass_mₑ": 31, "hole_masses_by_direction_mₑ": {"at 19° from the normal to the ac plane": 17, "at 27° from [101]": 41, "at 17° from [011]": "over 50"}, "hole_mass_within_layers_mₑ": 25, "hole_density_of_states_mass_mₑ": 12, "effective_density_of_valence_states_at_300_K_per_cm3": 1e+21, "valence_top_at": "near k = (0.33, −0.63, 0.67)", "distance_to_the_next_valence_band_of_its_spin_eV": 0.05, "distance_to_the_valence_top_of_the_other_spin_eV": 0.71}, "structure": {"cell": {"a": 7.158, "b": 7.186, "c": 10.037, "alpha": 110.74, "beta": 90.11, "gamma": 119.87}, "sites": [["Cs", "2i", 0.1017, 0.5502, 0.3168], ["Cs", "2i", 0.2391, 0.1324, 0.6822], ["Cs", "2i", 0.3275, 0.655, 0], ["Cs", "2i", 0.4475, 0.2053, 0.3086], ["Cm", "1a", 0, 0, 0], ["O", "2i", 0.0504, 0.8452, 0.1651], ["O", "2i", 0.199, 0.9123, 0.8654], ["O", "2i", 0.3128, 0.3736, 0.1642]], "relaxed_in": "r²SCAN+rVV10", "starting_structure": "a guess, made by putting other elements into another crystal's structure, with its cell estimated from like compounds, by learned potentials and a fit to DFT's volumes"}, "ground_state": {"method": "r²SCAN+rVV10", "program": "dft", "energy_above_hull_meV_per_atom": 38, "magnetic_order": "ferromagnetic", "kind_of_order_is_decided_in_this_method": false}, "notes_on_the_results": {"notes": ["Holes, whose edge lies at a point near k = (0.33, −0.63, 0.67): 17.0 mₑ at 19° from the normal to the ac plane, 41.0 at 27° from [101] and 78 at 17° from [011], with a harmonic mean of 31.3. Within the layers the mass runs from 17.2 mₑ at 24° from the normal to the ac plane to 46.1 at 2° from a, with a harmonic mean of 25.0. Their density-of-states mass, that of one band with both spins which would hold as many carriers as all their valleys do, is 11.9 mₑ. At the edge's own wavevector, the next band of its spin lies 0.09 eV lower. Among the states within 0.1 eV of the edge, that vertical distance falls to about 0.05 eV. The other spin's edge lies about 0.71 eV lower.", "HSE06 puts the valence top at zone-boundary point k = (0.5, −0.5, 0.5), so the holes' masses may differ from these.", "The gap of these bands, 0.74 eV, is well under HSE06's, 1.83, so their edges may be other states than the real ones, or have other shapes.", "The remaining notes are on the crystal's structure and ground state.", "The crystal's relaxation began in space group R-3 with 15 atoms in the primitive cell, and didn't keep that symmetry.", "The magnetic order is undecided, since the lowest states are too close to rank with confidence. The spins lie 7.2 Å or more apart and hardly couple, so they would be paramagnetic at all but the lowest temperatures."], "on_the_method": {"known_error": "We have no test on magnets or on bands as narrow as its electrons' and holes', whose masses depend strongly on the functional, and whose real carriers often hop as small polarons."}}, "run_times": {"this_property": ["r²SCAN+rVV10 single point with band energies, 6 runs (15 atoms, 108 k-points, spin-polarised): from 75 s (bands at 2 k-points) to 4.0 min (bands at 293 k-points) on 16 vCPUs (Intel Xeon), summing to 16 min.", "BoltzTraP2, band interpolation and Boltzmann transport (15 atoms, 6 bands, 331 irreducible k-points): 5 s on 4 vCPUs (AMD EPYC).", "Together these used 4.3 vCPU-hours."]}}